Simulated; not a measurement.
{"film": "amorphous In–Ga–Zn oxide (In:Ga:Zn = 4:2:3)", "defect": "none", "method": "Plane-wave PAW DFT in VASP 6.6.1, with the potentials In_d, Ga_d_GW, Zn, O and H, at 450 eV, in a periodic amorphous cell of about 72 metal atoms, made self-consistent at the one k-point (¼, ¼, ¼). Each run begins with a rough one in PBEsol, which in a charged cell gives a BRMIX warning, as it starts from neutral atoms. Every run is a single point at a structure that r²SCAN relaxed in our DFT code, in a cell that a learned potential had quenched. r²SCAN and LAK are meta-GGAs, and HSE06 is a screened hybrid. A shift is a core electron's binding energy, as XPS sees it, less its element's mean in the perfect cell. An initial-state shift has no hole, and is that of the depth of r²SCAN's 1s level, for the metals too. A shift with the hole comes from the cost in total energy of taking an electron from one atom's O 1s, In 3d, Ga 2p or Zn 2p shell and out of the cell, while the valence electrons relax, without spin, and the atoms and the other core electrons are held. That cost less the 1s level's depth is set against its mean over eight O, or two atoms of that metal, drawn at random from the perfect cell, and the difference is added to the initial-state shift. So a cell's drawn atoms of one element have the same mean shift in every method, and the methods' agreement on the metals is partly by construction. The crystals were relaxed in r²SCAN in VASP, and then run likewise. In, Ga and Zn count as bonded to O within 2.65, 2.35 and 2.5 Å, and to H within 2.45, 2.2 and 2.25, and H to O within 1.3.", "film's_making": "The film is modelled by 6 cubic, periodic and stoichiometric cells of 168 atoms, with no surface and no hydrogen of their own. A learned potential cooled each from a melt, at 10 K/ps from 1,900 to 700 K, at no pressure. 2 more of this film's cells were dropped for beginning to crystallise. r²SCAN relaxed the cells to zero pressure, though a cube keeps a shear stress of about 1 GPa, and aged them: it put a vacancy (neutral, and +2) or a proton at each O, or a hydride beside each metal atom, relaxed, undid that and relaxed again, and kept any form that was over 0.04 eV lower with no O–O or metal–metal bond. A wider search can still find lower ones. A sputtered or ALD film isn't made so, and its structure may differ.", "known_errors": "An initial-state shift can have the wrong sign beside a defect: in our first 450 or so defects, r²SCAN's hole added 0.4 to 1.0 eV at a hydroxyl, and took 0.3 to 1.0 eV from a metal with trapped electrons, 0.2 ± 0.1 from a hydride's metal and 0.1 ± 0.2 from an O beside a vacancy. Beside a charged defect that was alone, with no free carriers, the shifts would be roughly 0.2 eV higher for each positive charge and lower for each negative one, which can be 100% of them, and that isn't added. The few drawn atoms leave the zero of the shifts with a hole unsure by about 0.04 eV, or 8% of a shift of 0.5 eV. In five defects' cells, a cutoff of 600 eV or four k-points moved r²SCAN's shifts by at most 0.01 eV, or 2% of their mean size. Between gases, such shifts were within about 5% of those of PySCF with all electrons, though each metal had only two or three gases. No larger cell was tried, and no second code has repeated a film.", "lab_check": "Against hydroxyls' measured O 1s shifts in eight crystalline hydroxides and oxyhydroxides, r²SCAN's were 14% (0.16 eV) off on average, mostly too small, which passes our bar of 25%. LAK's and HSE06's were 12% off. In amorphous InGaZnO₄, ZnGa₂O₄ and ZnAl₂O₄, seven separations of O 1s from a metal's line, less the same in that metal's own oxide, were 92% (0.23 eV) off in r²SCAN, which misses that bar, though the sources themselves scatter by 0.1 to 0.3 eV. The shifts of metal–metal bonds in GaSe and InSe had the right sign and were 33% too small, but are too few for a test. No shift at a vacancy or a hydride was checked.", "series": "XPS shifts: perfect cells of amorphous In–Ga–Zn oxide (In:Ga:Zn = 4:2:3)", "cell": {"name": "cell 3", "atoms": "In32 Ga16 Zn24 O96", "side_Å": 13.0, "film's_density_g/cm³": 6.04}, "atoms": [{"line": "In 3d of atom 7", "neighbours": "O at 2.08, 2.11, 2.14, 2.14 and 2.24 Å; nearest metal In at 3.19 Å", "initial-state_shift_in_r²SCAN_eV": 0.01, "shift_with_the_hole_eV": {"r²SCAN": -0.01, "LAK": 0.0, "HSE06": 0.01}}, {"line": "In 3d of atom 13", "neighbours": "O at 2.09, 2.14, 2.16, 2.16, 2.29 and 2.33 Å; nearest metal Zn at 2.99 Å", "initial-state_shift_in_r²SCAN_eV": -0.43, "shift_with_the_hole_eV": {"r²SCAN": -0.41, "LAK": -0.42, "HSE06": -0.43}}, {"line": "Ga 2p of atom 33", "neighbours": "O at 1.81, 1.83, 1.84 and 1.87 Å; nearest metal Zn at 3.08 Å", "initial-state_shift_in_r²SCAN_eV": -0.24, "shift_with_the_hole_eV": {"r²SCAN": -0.2, "LAK": -0.22, "HSE06": -0.2}}, {"line": "Ga 2p of atom 47", "neighbours": "O at 1.84, 1.85, 1.90 and 1.90 Å; nearest metal In at 3.07 Å", "initial-state_shift_in_r²SCAN_eV": -0.03, "shift_with_the_hole_eV": {"r²SCAN": -0.08, "LAK": -0.05, "HSE06": -0.07}}, {"line": "Zn 2p of atom 49", "neighbours": "O at 1.89, 1.94, 2.03 and 2.12 Å; nearest metal Zn at 2.99 Å", "initial-state_shift_in_r²SCAN_eV": -0.06, "shift_with_the_hole_eV": {"r²SCAN": -0.09, "LAK": -0.09, "HSE06": -0.1}}, {"line": "Zn 2p of atom 61", "neighbours": "O at 1.93, 1.98, 1.99 and 2.02 Å; nearest metal Zn at 3.08 Å", "initial-state_shift_in_r²SCAN_eV": -0.4, "shift_with_the_hole_eV": {"r²SCAN": -0.36, "LAK": -0.36, "HSE06": -0.35}}, {"line": "O 1s of atom 79", "neighbours_(and_how_many_O_each_metal_has)": "Ga at 1.84 Å (4 O), Ga at 1.84 Å (4 O), Zn at 1.99 Å (4 O)", "initial-state_shift_in_r²SCAN_eV": 0.44, "shift_with_the_hole_eV": {"r²SCAN": 0.63, "LAK": 0.65, "HSE06": 0.63}}, {"line": "O 1s of atom 96", "neighbours_(and_how_many_O_each_metal_has)": "In at 2.10 Å (5 O), Zn at 2.13 Å (4 O), In at 2.13 Å (6 O), In at 2.17 Å (5 O)", "initial-state_shift_in_r²SCAN_eV": 0.14, "shift_with_the_hole_eV": {"r²SCAN": -0.1, "LAK": -0.11, "HSE06": -0.08}}, {"line": "O 1s of atom 104", "neighbours_(and_how_many_O_each_metal_has)": "Ga at 1.85 Å (4 O), Zn at 1.91 Å (4 O), In at 2.14 Å (5 O)", "initial-state_shift_in_r²SCAN_eV": -0.29, "shift_with_the_hole_eV": {"r²SCAN": -0.27, "LAK": -0.28, "HSE06": -0.3}}, {"line": "O 1s of atom 107", "neighbours_(and_how_many_O_each_metal_has)": "Ga at 1.82 Å (4 O), Ga at 1.83 Å (4 O), In at 2.20 Å (6 O)", "initial-state_shift_in_r²SCAN_eV": -0.41, "shift_with_the_hole_eV": {"r²SCAN": -0.19, "LAK": -0.21, "HSE06": -0.2}}, {"line": "O 1s of atom 121", "neighbours_(and_how_many_O_each_metal_has)": "Ga at 1.83 Å (4 O), In at 2.19 Å (6 O), In at 2.24 Å (6 O), Zn at 2.33 Å (5 O)", "initial-state_shift_in_r²SCAN_eV": 0.19, "shift_with_the_hole_eV": {"r²SCAN": 0.06, "LAK": 0.08, "HSE06": 0.07}}, {"line": "O 1s of atom 124", "neighbours_(and_how_many_O_each_metal_has)": "In at 2.07 Å (5 O), In at 2.12 Å (6 O), In at 2.14 Å (6 O)", "initial-state_shift_in_r²SCAN_eV": -0.45, "shift_with_the_hole_eV": {"r²SCAN": -0.73, "LAK": -0.74, "HSE06": -0.75}}, {"line": "O 1s of atom 139", "neighbours_(and_how_many_O_each_metal_has)": "Ga at 1.86 Å (4 O), Ga at 1.87 Å (4 O), In at 2.18 Å (6 O)", "initial-state_shift_in_r²SCAN_eV": 0.18, "shift_with_the_hole_eV": {"r²SCAN": 0.26, "LAK": 0.26, "HSE06": 0.27}}, {"line": "O 1s of atom 142", "neighbours_(and_how_many_O_each_metal_has)": "Ga at 1.84 Å (4 O), Ga at 1.84 Å (4 O), In at 2.20 Å (6 O)", "initial-state_shift_in_r²SCAN_eV": 0.2, "shift_with_the_hole_eV": {"r²SCAN": 0.35, "LAK": 0.36, "HSE06": 0.35}}], "initial-state_shifts_of_all_its_atoms_in_r²SCAN_eV": {"In": {"atoms": 32, "standard_deviation": 0.28, "least": -0.5, "most": 0.7, "mean_by_neighbours,_where_three_or_more_have_them": {"the 3 with 4 O": 0.04, "the 14 with 5 O": 0.01, "the 14 with 6 O": -0.07}}, "Ga": {"atoms": 16, "standard_deviation": 0.26, "least": -0.55, "most": 0.44, "mean_by_neighbours,_where_three_or_more_have_them": {"the 12 with 4 O": -0.01, "the 4 with 5 O": 0.03}}, "Zn": {"atoms": 24, "standard_deviation": 0.3, "least": -0.47, "most": 0.71, "mean_by_neighbours,_where_three_or_more_have_them": {"the 19 with 4 O": -0.07, "the 3 with 5 O": 0.04}}, "O": {"atoms": 96, "standard_deviation": 0.37, "least": -0.76, "most": 1.06, "mean_by_neighbours,_where_three_or_more_have_them": {"the 3 with GaZn2": -0.31, "the 4 with In2Ga": 0.04, "the 10 with In2GaZn": 0.15, "the 8 with In2Zn": -0.21, "the 9 with In2Zn2": -0.11, "the 7 with In3": -0.36, "the 5 with In3Ga": 0.13, "the 8 with In3Zn": 0.01, "the 4 with In4": 0.32, "the 4 with InGa2": 0.06, "the 3 with InGa2Zn": 0.47, "the 13 with InGaZn": -0.06, "the 4 with InGaZn2": 0.35, "the 4 with InZn2": -0.28}}}, "mean_binding_energy_of_O_1s_less_a_metal_line's,_less_the_same_in_its_crystalline_oxide_eV": {"In 3d, against In₂O₃": {"r²SCAN": 0.15, "LAK": 0.16, "HSE06": 0.14}, "Ga 2p, against β-Ga₂O₃": {"r²SCAN": -0.22, "LAK": -0.19, "HSE06": -0.21}, "Zn 2p, against ZnO": {"r²SCAN": -0.24, "LAK": -0.19, "HSE06": -0.17}}, "mean_seconds_for_one_hole_on_16_vCPUs,_with_the_last_two_starting_from_r²SCAN's_orbitals": {"the start in PBEsol": 247, "r²SCAN": 405, "LAK": 514, "HSE06": 2758}, "run_times": ["r²SCAN ground state, with core levels and field gradients, in VASP (168 atoms): 706 s on 16 vCPUs (AMD EPYC).", "single points with a core hole in r²SCAN, then LAK, then HSE06, in VASP, 14 runs (168 atoms): 2,624 to 5,060 s each on 16 vCPUs (AMD EPYC, Intel Xeon).", "LAK ground state, with core levels and field gradients, in VASP (168 atoms): 502 s on 16 vCPUs (Intel Xeon).", "HSE06 ground state, with core levels and field gradients, in VASP (168 atoms): 2,973 s on 16 vCPUs (Intel Xeon)."]}